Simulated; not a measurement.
{"formula": "BaTb2S4", "space_group": "Pnma", "property": "point defect", "of": {"defect": "Mg on Tb's site", "site": ["Tb", "4c", 0.0697, 0.25, 0.392]}, "method": {"name": "HSE06 supercell at one k-point, with the atoms held where r²SCAN+rVV10 left them after a search in PBEsol, and corrected for its size", "program": "VASP 6.6.1, with our DFT code for the band gap and the permittivities, and pydefect 0.10.1 for the correction"}, "notes": ["This Mg has no valence electron left to give once the defect's charge is −1, so at +1 the further holes are on the host's atoms. Only the nearest neighbours are listed, so longer bonds may be left out.", "The remaining notes are on the crystal's structure and ground state.", "Tb is calculated as trivalent, with its 4f electrons held in the core, so their moment and levels are left out. Its PAW file is pslibrary's, regenerated with an added f projector that was set by agreement with VASP.", "The gap in r²SCAN+rVV10 is usually too narrow, but the 4f levels that are left out, above all Pr's and Tb's, can really lie inside a wide gap, and make the real one narrower still."], "caution": "Some of these results are doubtful; see the notes after them.", "structure": {"cell": {"a": 12.22, "b": 4.044, "c": 14.525}, "sites": [["Ba", "4c", 0.2432, 0.25, 0.1614], ["Tb", "4c", 0.0697, 0.25, 0.392], ["Tb", "4c", 0.0781, 0.25, 0.8979], ["S", "4c", 0.0808, 0.25, 0.5781], ["S", "4c", 0.2916, 0.25, 0.8345], ["S", "4c", 0.3737, 0.25, 0.5229], ["S", "4c", 0.4791, 0.25, 0.2827]], "relaxed_in": "r²SCAN+rVV10", "starting_structure": "a calculated one from the Materials Project"}, "values": {"host_band_gap_eV": 2.58, "stable_charges": [1, -1], "transition_levels": [{"charges": "+1/-1", "above_valence_band_eV": 0.58, "below_conduction_band_eV": 2.0}]}, "ground_state": {"method": "r²SCAN+rVV10", "program": "our DFT code", "energy_above_hull_meV_per_atom": 0, "magnetic_order_without_4f_moments": "none"}, "notes_on_the_results": {"notes": ["Charges from +1 to −1 were calculated, in a supercell of 84 atoms whose images lie 12.1 Å apart. There, at one mean-value k-point, away from Γ, VASP relaxed ten defect structures with PBEsol, and then, with r²SCAN+rVV10, the best at each charge that the defect held. A relaxation stops, often at its first step in the second functional, once it is predicted to gain under 4 meV more in the first or 8 meV in the second, and that gain is counted. One that runs out of steps may have up to 50 meV left. The size correction (after Kumagai and Oba) uses a static permittivity of 13.7 to 15.5 by axis. Of two sites it is on the one that is lowest at a charge of −1, by 0.13 eV in PBEsol. Its other charges were started only there, and on another site its levels may differ.", "VASP then ran HSE06 on three of the defect's structures and on the perfect cell, with the atoms held. Those are the states that were stable in r²SCAN or might become so, and the hybrid hasn't tested any other charge. The valence-band top is the perfect cell's highest level, moved by r²SCAN's step from its k-point to the true top, and the gap of 2.6 eV is HSE06's by our DFT code. The 4f electrons of Tb are held in the core, so any band edge, level or trapping that they would bring is left out.", "As the Fermi level rises through the gap, the defect's charge goes from +1 to −1. (+1/−1) lies 0.58 eV above the valence-band top and 2.00 eV below the conduction-band bottom. It takes more than one electron at once (negative U), and there the charge 0 lies 0.42 eV higher.", "Counting from the valence-band top, the study from r²SCAN+rVV10's energies, in the same gap, has (+1/−1) at 0.47 eV.", "At a charge of −1, it has 6 S at 2.61 to 2.78 Å, where Tb had 6 S at 2.71 to 2.77 Å. At a charge of +1, it has 6 S at 2.46 to 2.79 Å, where Tb had 6 S at 2.71 to 2.77 Å, and lies 0.5 Å off the site, and 2 S atoms have moved 0.7 to 0.8 Å towards the defect's site, and two S have formed a bond of 2.13 Å.", "HSE06 often makes so wide a gap too narrow, by a few tenths of an eV or, in the widest, by over 2 eV, so levels may lie further from one edge or both than is given, and one just inside the true gap may be missed."], "on_the_method": {"known_error": "Only two deep acceptors' levels were checked, which were 0.06 and 0.13 eV deeper than measured."}}, "run_times": {"this_property": ["Our DFT code, r²SCAN single point (28 atoms, 12 k-points): 29 s on 4 vCPUs (Intel Xeon).", "Our DFT code, r²SCAN single point (28 atoms, 81 k-points): 12 s on 16 vCPUs (Intel Xeon).", "Our DFT code, r²SCAN single point with band energies (28 atoms, 12 k-points, bands at 45 k-points): 22 s on 16 vCPUs (Intel Xeon).", "Our DFT code, r²SCAN single point with band energies, 2 runs (28 atoms, bands at 4 k-points): 35 s (24 k-points) and 40 s (12 k-points) on 4 vCPUs (Intel Xeon).", "Our DFT code, HSE06 single point (28 atoms, 12 k-points): 2.6 min on 32 vCPUs (Intel Xeon).", "Our DFT code, r²SCAN DFPT Γ-point phonons, permittivity and Born charges with their ground state (28 atoms, 24 k-points, 160-point k-mesh for the field's response in a reduced basis): 34 min on 16 vCPUs (Intel Xeon).", "pydefect, finite-size charge corrections, 19 runs: 2 to 5 s each on 4 vCPUs (AMD EPYC), summing to 51 s.", "Its runs, timed or not, include those on the perfect crystal, and the semilocal search for the defect's structures."]}}